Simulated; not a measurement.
{"formula": "FeAl2B2", "space_group": "P4/mbm", "property": "electric field gradients and quadrupole couplings", "method": {"name": "r²SCAN", "program": "dft", "known_error": "In our tests on 74 crystals, none a known magnet or with a U, 83 quadrupole couplings lay typically 10% from the measured ones, but small ones can be far off, and in four salts with nearly degenerate d orbitals Fe's Mössbauer splittings were mostly 1.6 to 3 times too large."}, "notes": ["The gradients are for atoms at rest. Vzz is the tensor's principal value of largest size. A coupling is the size of eQVzz/h, for the isotope's tabulated quadrupole moment Q (Stone, IAEA, INDC(NDS)-0833, 2021).", "The gradients are those of the magnetic state, whose order, uneven filling of the orbitals or slight distortion can give a site a gradient or an asymmetry that the structure's symmetry forbids. Where it makes a site's atoms differ, the largest is given. An NQR line leaves out the hyperfine field of that order, which would split it.", "The remaining notes are on the crystal's structure and ground state.", "r²SCAN puts the magnetic metals Cr, Fe and Co too low in energy beside many of their compounds, so one that has been made can seem unstable, most of all where that element is among its competing phases.", "r²SCAN can give a metal moments that are too large, or that the real one lacks, and can choose the wrong order."], "caution": "Some of these results are doubtful; see the notes after them.", "values": {"sites": {"Fe": {"Vzz_1e21_V_per_m2": 9.62, "asymmetry": 0.0}, "Al": {"Vzz_1e21_V_per_m2": 1.16, "asymmetry": 0.77, "Vzz_axis": "at right angles to c", "isotope": "27Al", "quadrupole_coupling_size_MHz": 4.12, "highest_NQR_line_MHz": 1.13}, "B": {"Vzz_1e21_V_per_m2": 1.13, "asymmetry": 0.73, "isotope": "11B", "quadrupole_coupling_size_MHz": 1.11, "highest_NQR_line_MHz": 0.601}}}, "structure": {"cell": {"a": 5.497, "c": 3.153}, "sites": [["Fe", "2a", 0, 0, 0], ["Al", "4h", 0.1855, 0.6855, 0.5], ["B", "4g", 0.3906, 0.8906, 0]], "relaxed_in": "r²SCAN", "starting_structure": "a calculated one from the Alexandria database"}, "ground_state": {"method": "r²SCAN", "program": "dft", "energy_above_hull_meV_per_atom": 66, "magnetic_order": "antiferromagnetic", "kind_of_order_is_decided_in_this_method": false}, "notes_on_the_results": {"notes": ["By Löwdin's projections, Al's p orbital along the axis of Vzz holds 0.55 electrons, and the two across it 0.66 each on average. These counts move charge from anions to cations, so they compare only between sites with like neighbours, and to about 0.03 electron. In our tests an imbalance of under 0.2 electron followed the gradient poorly.", "At Fe and B, a coarser mesh of k-points may change the gradient by up to a quarter, or by 0.04 × 10²¹ V/m² where it is small.", "The remaining notes are on the crystal's structure and ground state.", "The magnetic order is undecided, since the lowest states are too close to rank with confidence."]}, "run_times": {"this_property": ["r²SCAN single point with electric field gradients, 2 runs (10 atoms, spin-polarised): 24 s (1,792 k-points) and 42 s (4,114 k-points) on 16 vCPUs (AMD EPYC).", "r²SCAN single point (10 atoms, 900 k-points, spin-polarised): 14 s on 16 vCPUs (AMD EPYC).", "Together these used 21 vCPU-minutes."]}}